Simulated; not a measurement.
{"formula": "Sc3Ir3Ge2Si", "space_group": "P-62m", "property": "electric field gradients and quadrupole couplings", "method": {"name": "r²SCAN", "program": "dft", "known_error": "These runs use's own PAW data, which differ from the ground state's."}, "notes": ["The gradients are for atoms at rest. Vzz is the tensor's principal value of largest size. A coupling is the size of eQVzz/h, for the isotope's tabulated quadrupole moment Q (Stone, IAEA, INDC(NDS)-0833, 2021).", "Spin–orbit coupling is left out, which can move the gradients at and beside Ir. In our tests it moved some heavy elements' by next to nothing, and Bi's in Bi₂Se₃ by over half."], "caution": "Some of these results are doubtful; see the notes after them.", "values": {"sites": {"Sc": {"Vzz_1e21_V_per_m2": -1.04, "asymmetry": 0.07, "isotope": "45Sc", "quadrupole_coupling_size_MHz": 5.55, "highest_NQR_line_MHz": 1.19}, "Ir": {"Vzz_1e21_V_per_m2": 10.2, "asymmetry": 0.16, "Vzz_axis": "along c", "isotope": "191Ir", "quadrupole_coupling_size_MHz": 202, "highest_NQR_line_MHz": 101}, "Ge": {"Vzz_1e21_V_per_m2": -4.85, "asymmetry": 0.0, "isotope": "73Ge", "quadrupole_coupling_size_MHz": 23.0, "highest_NQR_line_MHz": 3.83}, "Si": {"Vzz_1e21_V_per_m2": -1.64, "asymmetry": 0.0}}}, "structure": {"cell": {"a": 6.645, "c": 3.779}, "sites": [["Sc", "3f", 0.414, 0, 0], ["Ir", "3g", 0.7589, 0, 0.5], ["Ge", "2d", "1/3", "2/3", 0.5], ["Si", "1a", 0, 0, 0]], "relaxed_in": "r²SCAN", "starting_structure": "a guess, made by putting other elements into another crystal's structure, and relaxing or resizing it with learned potentials"}, "ground_state": {"method": "r²SCAN", "program": "dft", "energy_above_hull_meV_per_atom": 0, "magnetic_order": "none"}, "notes_on_the_results": {"notes": ["By Löwdin's projections in the DFT code, Ir's d orbitals hold 8.07 electrons, and dxy + dx²−y² − (dxz + dyz)/2 − dz² is −0.19, with z along the axis of Vzz. These counts move charge from anions to cations, so they compare only between sites with like neighbours, and to about 0.03 electron. A positive imbalance makes Vzz more positive, but uneven p orbitals, which aren't counted, often outweigh it.", "The gradient at Ir is less sure than the known error says.", "At Sc, Ge and Si, a coarser mesh of k-points may change the gradient by up to a quarter, or by 0.04 × 10²¹ V/m² where it is small."]}, "run_times": {"this_property": ["r²SCAN single point with electric field gradients (9 atoms, 3,234 k-points): 2.0 min on 4 vCPUs (Intel Xeon).", "r²SCAN single point with electric field gradients on a coarser k-mesh as a check (9 atoms, 1,700 k-points): 79 s on 4 vCPUs (Intel Xeon).", "r²SCAN single point (9 atoms, 832 k-points): 33 s on 4 vCPUs (AMD EPYC).", "Together these used 15 vCPU-minutes."]}}